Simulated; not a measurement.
{"formula": "SrTiO3", "space_group": "Imma", "property": "core-level binding energy in X-ray photoemission", "of": {"line": "Ti 2p3/2"}, "method": {"name": "HSE06 without the valence electrons' spin–orbit coupling, with a core electron taken out of one atom in a supercell of 80 atoms, and the valence electrons relaxed (ΔSCF)", "program": "dft", "known_error": "In our tests without moments, this calculation in HSE06 missed 25 measured lines of B to Ti by 0.45 eV on average, mostly on the low side."}, "notes": ["The hole leaves the supercell charged. The DFT code adds 0.37 eV for its periodic images, with the electrons' permittivity of 5.6 to 5.7 that it gives in r²SCAN.", "Counted from the valence band's top, an energy tells as much of that top as of the atom's charge, and a spectrum that is counted from the Fermi level would lie higher.", "The energies are the calculation's own, with no measured line to set their scale. In the supercell, the DFT code's search for a lower state of the electrons was off. Satellites, vibrations and surfaces are left out.", "The remaining notes are on the crystal's structure and ground state.", "The gap in r²SCAN is typically 20 to 30% too narrow, by our tests."], "structure": {"cell": {"a": 5.522, "b": 7.805, "c": 5.53}, "sites": [["Sr", "4e", 0, 0.25, 0.5003], ["Ti", "4a", 0, 0, 0], ["O", "4e", 0, 0.25, 0.0228], ["O", "8g", 0.25, 0.5115, 0.25]], "relaxed_in": "r²SCAN", "starting_structure": "a calculated one from the Open Quantum Materials Database"}, "values": {"binding_energy_from_the_valence_band_top_eV": 455.48, "counted_from": "the valence band's top"}, "measured": ["The measured binding energy of the core level of its Ti atoms is 455.95 eV, for the 2p3/2 line, counted from the valence band's top, by x-ray photoemission, on a Nb-doped single crystal, for the crystal whose published structure has space group Pm-3m (Chambers et al., arXiv:1006.1378, 2010)."], "ground_state": {"method": "r²SCAN", "program": "dft", "energy_above_hull_meV_per_atom": 0, "magnetic_order": "none"}, "notes_on_the_results": {"notes": ["The same calculation in plain r²SCAN gives 458.22 eV. Part of that difference is the core's own, and alike in all of the element's crystals.", "The remaining notes are on the crystal's structure and ground state.", "The crystal's relaxation began in space group Pnma with 20 atoms in the primitive cell, and ended within 0.03 Å of the higher symmetry of space group Imma."]}, "run_times": {"this_property": ["HSE06 single point (10 atoms, 64 k-points): 9 s on 16 vCPUs (AMD EPYC).", "r²SCAN DFPT permittivity and Born charges with their ground state (10 atoms, 144 k-points, further k-points of its own for the field's response): 12 s on 16 vCPUs (AMD EPYC).", "pydefect, image-charge correction: 2 s on 4 vCPUs (AMD EPYC).", "HSE06 ΔSCF core-level binding energy from a ground state and a spin-polarised core-hole run (80 atoms, 8 k-points): 20 min on 32 vCPUs (Intel Xeon).", "r²SCAN single point (10 atoms, 64 k-points): 5 s on 4 vCPUs (Intel Xeon).", "r²SCAN ΔSCF core-level binding energy from a ground state and a spin-polarised core-hole run (80 atoms, 8 k-points): 66 s on 16 vCPUs (AMD EPYC).", "Together these used 11 vCPU-hours."]}}